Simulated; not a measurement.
{"formula": "C8H14MgN4O8", "space_group": "P2_1/c", "property": "relaxed structure and formation energy", "method": {"name": "r²SCAN+rVV10", "program": "dft", "known_error": "On molecular and organic crystals with hydrogen in our tests, none with a Hubbard U, it put 14 formation energies 0.1 eV per atom below their measured enthalpies, and made volumes 5% too small, on average. Its competing phases and elements may have used any of our builds. Put on one zero, their energies agreed within 0.13 meV per atom in nine of ten, but about one magnetic run in fifty ended in another state."}, "notes": ["The hull is built from a list of measured and predicted phases of these elements, in the same method. Most of those were relaxed by a learned potential and then loosely by DFT, which in a few left the potential's cell as it was.", "The formation energy leaves out zero-point energy, which matters with so much hydrogen, and in our tests those of compounds rich in N–H bonds lay 0.06 to 0.19 eV per atom below their measured enthalpies.", "The cohesive energy is relative to free atoms, and not to free molecules.", "An organic compound can lie far above the hull and still keep, since its bonds change only over high barriers.", "The groups are judged by their atoms' distances, and leave out bonds to metals.", "A label such as C1 counts that element's sites, in the structure's order.", "The formation energy is relative to hcp Mg, graphite, O₂ molecules, N₂ molecules and H₂ molecules.", "Our list of phases has no other structure of this formula, so none was compared.", "In a crystal of molecules, the gap in r²SCAN+rVV10 was typically 35 to 45% narrower than by G₀W₀ in our tests."], "structure": {"cell": {"a": 5.098, "b": 13.937, "c": 8.78, "beta": 100.55}, "sites": [["Mg", "2a", 0, 0, 0], ["C", "4e", 0.0965, 0.1641, 0.5753], ["C", "4e", 0.2532, 0.203, 0.9624], ["C", "4e", 0.4332, 0.2385, 0.4015], ["C", "4e", 0.4383, 0.1402, 0.4276], ["O", "4e", 0.0962, 0.5875, 0.3322], ["O", "4e", 0.2394, 0.1124, 0.9413], ["O", "4e", 0.3232, 0.5495, 0.6602], ["O", "4e", 0.4144, 0.5789, 0.1238], ["N", "4e", 0.0816, 0.244, 0.0493], ["N", "4e", 0.2649, 0.1059, 0.5193], ["H", "4e", -0.0299, 0.1311, 0.6478], ["H", "4e", 0.0568, 0.6541, 0.3631], ["H", "4e", 0.2213, 0.5909, 0.2599], ["H", "4e", 0.2838, 0.0344, 0.5487], ["H", "4e", 0.3927, 0.5005, 0.7365], ["H", "4e", 0.4813, 0.5719, 0.6195], ["H", "4e", 0.4324, 0.7307, 0.6673]], "relaxed_in": "r²SCAN+rVV10", "before_relaxation": {"source": "a measured one from the Crystallography Open Database", "space_group": "P2_1/c", "cell": {"a": 5.154, "b": 13.94, "c": 9.187, "beta": 98.45}, "sites": [["Mg", "2a", 0, 0, 0], ["C", "4e", 0.1092, 0.1634, 0.5766], ["C", "4e", 0.2504, 0.2044, 0.9592], ["C", "4e", 0.4261, 0.2372, 0.3972], ["C", "4e", 0.4396, 0.1395, 0.4253], ["O", "4e", 0.1131, 0.5875, 0.3421], ["O", "4e", 0.2312, 0.1138, 0.9366], ["O", "4e", 0.3171, 0.5452, 0.653], ["O", "4e", 0.414, 0.5785, 0.126], ["N", "4e", 0.0867, 0.245, 0.0496], ["N", "4e", 0.2748, 0.1053, 0.5196], ["H", "4e", 0.0032, 0.1366, 0.6396], ["H", "4e", 0.076, 0.6455, 0.362], ["H", "4e", 0.214, 0.5887, 0.2758], ["H", "4e", 0.293, 0.0461, 0.545], ["H", "4e", 0.363, 0.5042, 0.72], ["H", "4e", 0.453, 0.5654, 0.62], ["H", "4e", 0.4648, 0.7357, 0.6638]]}}, "values": {"formation_energy_eV_per_atom": -0.76, "energy_above_hull_meV_per_atom": 115, "cohesive_energy_eV_per_atom": 4.71, "band_gap_eV": 4.09, "gap_is_direct": false, "least_direct_gap_eV": 4.13, "density_g_per_cm3": 1.72, "volume_Å3_per_atom": 8.76, "magnetic_order": "none", "covalent_groups_of_non_metals_per_formula_unit": {"C4H3N2O2": 2, "H2O": 4}, "dimensions_of_bonding": 0, "is_polar": false, "nearest_neighbours_Å": {"O–H": 0.98, "N–H": 1.03, "C–H": 1.08, "C–O": 1.27, "C–N": 1.3, "Mg–O": 2.04}, "neighbours": {"Mg": "6 O (2 at 2.04, 2 at 2.08 and 2 at 2.11 Å) [MgO₆ octahedron]", "C1": "1 H at 1.09 Å and 2 N at 1.30 and 1.34 Å (N–C–N 124°)", "C2 and C4": "1 O at 1.27 to 1.28 Å, 1 N at 1.39 Å and 1 C at 1.39 to 1.40 Å", "C3": "1 H at 1.08 Å and 2 C at 1.39 and 1.40 Å (C–C–C 120°)", "O1 and O3": "2 H at 0.98 to 1.00 Å (105 to 109° apart) and 1 Mg at 2.04 to 2.08 Å", "O2": "1 C at 1.28 Å and 1 Mg at 2.11 Å", "O4": "1 C at 1.27 Å", "N1": "2 C at 1.30 and 1.39 Å (119° apart)", "N2": "1 H at 1.03 Å and 2 C at 1.34 and 1.39 Å (C–N–C 122°)", "H1 and H7": "1 C at 1.08 to 1.09 Å", "H2": "1 O at 1.00 Å, facing 1 N at 1.69 Å (O–H···N 159°)", "H3 and H6": "1 O at 0.98 to 0.99 Å, facing 1 O at 1.69 to 1.71 Å (O–H···O 170 to 177°)", "H4": "1 N at 1.03 Å, facing 1 O at 1.79 Å (N–H···O 163°)", "H5": "1 O at 0.98 Å, facing 1 O at 1.80 Å (O–H···O 168°)"}, "lowest_mixture_of_other_formulas": [{"formula": "NH4CH2O2N", "space_group": "Ibam", "share_of_atoms": 0.471, "formation_energy_eV_per_atom": -0.731, "structure_is_from": "the Materials Project"}, {"formula": "(NH4)2CO3·H2O", "space_group": "Pnma", "share_of_atoms": 0.243, "formation_energy_eV_per_atom": -0.855, "structure_is_from": "OQMD"}, {"formula": "MgCO3", "space_group": "R-3c", "share_of_atoms": 0.143, "formation_energy_eV_per_atom": -2.26, "structure_is_from": "the Materials Project"}, {"formula": "C", "share_of_atoms": 0.143}], "energy_above_that_mixture_meV_per_atom": 115}, "measured": ["Measured at 295 K: a = 5.154 Å, b = 13.940 Å, c = 9.187 Å and β = 98.45° (Deng et al., Dalton transactions, 2012; COD 7019211). The relaxed volume is 6.1% smaller. In the measured cell, the relaxed fractional coordinates put every atom but H within 0.12 Å of its measured place, and every H within 0.22 Å. A measured place of H is often rough, above all where it was found with X-rays, which hardly see H and put it too near the atom that it is bonded to."], "notes_on_the_results": {"notes": ["DFT reaches this structure both by itself and after a learned potential has taken the relaxation's first steps. No distortion of lower symmetry was looked for, except any that an order of spins or orbitals brings, so the crystal may be unstable against one.", "Its volume ends 6% smaller than in the measured structure from which it began. The calculation leaves out thermal and zero-point expansion.", "The strongest bonds, judged by their lengths, form separate MgC₈O₈N₄H₁₄ groups, and the shortest contact between those is O–H at 1.69 Å. Between atoms other than H it is O–O at 2.66 Å.", "No moments survive from a start with parallel spins.", "The band gap is indirect, from Γ to a point near k = (0.44, 0, −0.63). The least direct gap lies at a point near k = (0.12, 0, −0.07). Here k is in the reciprocal axes of the conventional cell."]}, "run_times": {"relaxation_and_ground_state": ["The learned potential PET-MAD, first guess at the structure, which DFT may not use (70 atoms): 41 s on 4 vCPUs (AMD EPYC).", "r²SCAN+rVV10 single point, 2 runs (70 atoms, 20 k-points, spin-polarised): 13 to 17 s each on 16 vCPUs.", "r²SCAN+rVV10 relaxation, 5 runs (70 atoms): from 10 s (12 k-points, 5 steps) to 31 s (12 k-points, 9 steps) on 16 vCPUs, summing to 1.8 min.", "r²SCAN+rVV10 single point with band energies, 2 runs (70 atoms, 16 k-points): 19 s (bands at 35 k-points) and 55 s (bands at 93 k-points) on 16 vCPUs.", "Together these used 58 vCPU-minutes."]}}